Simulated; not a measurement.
{"formula": "Mn2V3O8", "space_group": "C2/m", "property": "electronic permittivity and Born charges", "method": {"name": "HSE06 perturbation theory, with the ions held, on the structure from r²SCAN+U (U = 1.7 eV on Mn and 1 eV on V), in its magnetic order and averaged over that order's domains", "program": "dft", "known_error": "In our tests of HSE06 on 15 magnetic insulators, beside four in which it gave no value or didn't finish, the electronic permittivity was typically 6% from the measured one, and no crystal's mean error was much over 10%, except in two compounds of Eu, whose values were 20 and 51% too high."}, "notes": ["The indices and the reflectance, at normal incidence, hold well below the gap and above the vibrations, and the polarisability is by Clausius and Mossotti's relation. A single permittivity is a mean over directions, and the single index and the reflectance follow from the mean electronic permittivity. The principal indices are listed lowest first, and the birefringence is their spread.", "Tensors have x along a and y in the plane of a and b, and a Born tensor is that of the atom at its site's listed position, with a row for each direction of the field. An element's sites are numbered in the structure's order.", "The structure's stability wasn't tested in HSE06.", "The remaining notes are on the crystal's structure and ground state.", "In our tests on oxides, the gap in r²SCAN with a U missed measured ones by 0.5 eV on average, and was about as often too wide as too narrow.", "r²SCAN+U can choose the wrong magnetic order, or give one to a crystal that really has none."], "caution": "Some of these results are doubtful; see the notes after them.", "values": {"electronic_permittivity": 5.22, "refractive_index": 2.28, "principal_refractive_indices": [2.066, 2.286, 2.481], "birefringence": 0.415, "reflectance_below_the_gap": 0.153, "electronic_polarisability_Å3_per_formula_unit": 19.9, "electronic_permittivity_tensor": [[4.27, 0, 0.02], [0, 5.23, 0], [0.02, 0, 6.16]], "born_charges_e": [{"site": "Mn", "mean": 2.64, "tensor": [[3.22, 0, 0.27], [0, 2.14, 0], [0.68, 0, 2.56]]}, {"site": "V1", "mean": 5.16, "tensor": [[3.62, 0, -1.37], [0, 4.36, 0], [-1.78, 0, 7.48]]}, {"site": "V2", "mean": 4.61, "tensor": [[2.4, 0, 0.18], [0, 5.44, 0], [0.12, 0, 5.99]]}, {"site": "O1", "mean": -2.59, "tensor": [[-1.55, 0, 0], [0, -2.31, 0], [0.04, 0, -3.91]]}, {"site": "O2", "mean": -2.24, "tensor": [[-2.08, 0, 0.52], [0, -3.15, 0], [0.54, 0, -1.48]]}, {"site": "O3", "mean": -2.5, "tensor": [[-1.9, -0.4, -0.14], [-0.37, -2.15, 0.73], [-0.24, 0.43, -3.45]]}]}, "structure": {"cell": {"a": 10.594, "b": 5.975, "c": 4.832, "beta": 111.08}, "sites": [["Mn", "4i", 0.2763, 0, 0.8408], ["V", "2a", 0, 0, 0], ["V", "4h", 0, 0.2732, 0.5], ["O", "4i", 0.1025, 0, 0.3977], ["O", "4i", 0.3945, 0, 0.5764], ["O", "8j", 0.1128, 0.2244, 0.8907]], "relaxed_in": "r²SCAN+U (U = 1.7 eV on Mn and 1 eV on V)", "starting_structure": "a calculated one from the Alexandria database"}, "ground_state": {"method": "r²SCAN+U", "program": "dft", "energy_above_hull_meV_per_atom": 27, "magnetic_order": "antiferromagnetic"}, "notes_on_the_results": {"notes": ["Where the gap without exact exchange is narrow or closed, as it is here, HSE06's electronic permittivity can be far off."]}, "run_times": {"this_property": ["HSE06 single point (26 atoms, 30 k-points, spin-polarised): 9.4 min on 16 vCPUs (Intel Xeon).", "HSE06 DFPT permittivity and Born charges with their ground state (26 atoms, 30 k-points, further k-points of its own for the field's response, spin-polarised): 13 min on 32 vCPUs (Intel Xeon).", "Together these used 9.6 vCPU-hours."]}}